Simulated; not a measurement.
{"formula": "Hf2Co2Ni", "space_group": "Immm", "property": "magnetocrystalline anisotropy and orbital moments", "method": {"name": "r²SCAN with spin–orbit coupling, in the projected form, by second variation, summed by tetrahedra", "program": "dft", "known_error": "On 20 ferromagnetic metals in our tests, given their measured structures and orders, it had the measured easy direction for 16 and the anisotropy constant within a factor of two for 10, but another order can reverse its sign. r²SCAN has no unique form for spins that can tilt. On 60 random magnets with small cells, in the DFT code but with smearing, older PAW data and coarser k-meshes, the spin–orbit part in its multicollinear form, which we trust less, differed from the projected form's by a median of 21%, and had the other sign for 6. In the projected form, second variation came within 10% of self-consistent runs for 56 of the 58 of those that had both."}, "notes": ["With so heavy an element, second variation can be a third off a self-consistent result.", "The anisotropy is for 0 K, and includes the dipolar energy. We haven't tested the orbital moments against measurements.", "The remaining notes are on the crystal's structure and ground state.", "r²SCAN puts the magnetic metals Cr, Fe and Co too low in energy beside many of their compounds, so one that has been made can seem unstable, most of all where that element is among its competing phases.", "r²SCAN can give a metal moments that are too large, or that the real one lacks, and can choose the wrong order."], "values": {"anisotropy_constant_MJ_per_m3": 0.43, "anisotropy_energy_meV_per_magnetic_atom": 0.1, "easy_axis": "a", "hard_axis": "b", "direction_is_clear_of_the_k_point_error": true, "orbital_moments_μB": {"spins along a": {"Hf": -0.004, "Co": 0.039, "Ni": 0.027}, "spins along c": {"Hf": 0.0, "Co": 0.041, "Ni": 0.029}}}, "structure": {"cell": {"a": 4.001, "b": 5.006, "c": 7.34}, "sites": [["Hf", "4i", 0, 0, 0.2898], ["Co", "4g", 0, 0.2794, 0], ["Ni", "2b", 0, 0.5, 0.5]], "relaxed_in": "r²SCAN", "starting_structure": "a calculated one from the Alexandria database"}, "ground_state": {"method": "r²SCAN", "program": "dft", "energy_above_hull_meV_per_atom": 158, "magnetic_order": "antiferromagnetic"}, "notes_on_the_results": {"notes": ["In the calculated order, spins are parallel out to 4.00 Å, and opposed in all of the Co–Co pairs at 4.19 Å and in none at 4.57 Å. The real crystal's pattern can be another.", "Spin–orbit coupling is added to the collinear state by second variation. In r²SCAN the spin moments within atomic spheres are Co ±0.74, Ni ±0.23 μB.", "The easiest direction is a. Spins along c cost 0.100 meV per magnetic atom more, and along b, the hardest, 0.251. The barrier between the first two is K = 0.43 MJ/m³, to within about 0.05 from the k-points and how they are summed.", "In meV per magnetic atom, the energy along c less that along a is made of +0.090 from spin–orbit coupling in second variation with smearing, +0.004 from removing the smearing and +0.006 from the dipolar fields between the atoms (without a sample's shape). Half the change in each element's spin–orbit energy is Hf −0.011, Co +0.083, Ni −0.005. That splits what two elements cause together equally between them, and would add up to the first part if second order were exact.", "Orbital moments are means over a site's atoms, projected on orthogonalised (Löwdin) atomic orbitals, in second variation, and positive where parallel to the atom's spin.", "The dipolar part is summed over the spin density of the run without spin–orbit coupling. It leaves out each atom's field on itself, taking an atom to be all the points that lie nearest to it. With touching spheres as the atoms, it would be +0.007 meV per magnetic atom, in place of +0.006.", "In its projected form, r²SCAN sees the spin density only along the direction that is being tested, so a tilt of the spins away from that direction has no exchange field.", "The finest k-mesh has 8,640 points. The directions' energies are summed on it by tetrahedra, which have no smearing but converge more slowly with the k-mesh. The density, the spin and orbital moments and the elements' shares have a Gaussian smearing of 0.1 eV. The PAW data and the cutoff, of 561 eV, are the defaults of the DFT code."]}, "run_times": {"this_property": ["r²SCAN single point (10 atoms, 320 k-points, spin-polarised): 1.7 min on 8 vCPUs (Intel Xeon).", "NumPy and SciPy, dipolar sum over the spin density: 10 s on 8 vCPUs (Intel Xeon).", "r²SCAN single point with force-theorem magnetic anisotropy, continued from the converged state, 2 runs (10 atoms, 320 k-points, spin-polarised): 11 min (2,560-point k-mesh for the non-self-consistent bands) and 16 min (8,640-point k-mesh for the non-self-consistent bands) on 8 vCPUs (Intel Xeon).", "Together these used 3.8 vCPU-hours."]}}